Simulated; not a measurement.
{"formula": "ZrGeTeSe3", "space_group": "Cmc2_1", "property": "phonon spectrum", "method": {"name": "harmonic phonons by finite displacements in r²SCAN+rVV10", "program": "The DFT code for the forces and phonopy 4.13 for the interpolation, with our own scripts for the force constants and sums", "known_error": "In our tests of r²SCAN on insulators without moments, the highest optical frequency at Γ, without any longitudinal shift, was typically 1.3% from the measured one (91 crystals) and the entropy at 298 K 1.2% (62), with nine in ten within about 6 and 4%, but one soft polar mode was 30% too low."}, "notes": ["The force constants are from frozen waves at 6 distinct wavevectors, on a superlattice that is at least 7 Å across.", "The LO–TO splitting is from Born charges and ε∞ found by perturbation theory with r²SCAN.", "The optical frequencies at Γ are without the shift of the longitudinal modes.", "The sums over the modes are given whether or not the crystal survives to each temperature, and leave out anharmonicity and thermal expansion.", "An instability between the calculated wavevectors could be missed, as could a weak one to a uniform strain.", "The Debye temperature is that of a Debye spectrum with the same mean frequency, and can lie far from the usual one, which rests on the sound waves.", "The dispersion's lines are in the reciprocal axes of the conventional cell, and run from Γ up to the wave that doubles the primitive cell. A point with * is interpolated, which is least sure for the lowest branches, and can make a real mode imaginary. At ζ = 0 the longitudinal modes have their shift for that direction. On a superlattice under 10 Å across, a low mode with * can be off by half or more, as one was in our test of HfVGe.", "Wavevectors q are in the reciprocal axes of the conventional cell. After ≡ comes the shortest equivalent one.", "The values leave out spin–orbit coupling.", "The remaining notes are on the crystal's structure and ground state.", "Without spin–orbit coupling, a narrow gap in r²SCAN+rVV10 of a compound of Sb, Te, Hg or Tl can be too wide as well as too narrow."], "caution": "Some of these results are doubtful; see the notes after them.", "values": {"has_imaginary_modes": false, "highest_frequency_cm-1": 276, "optical_frequencies_at_gamma_cm-1": [47, 48, 66, 68, 68, 75, 89, 92, 92, 99, 100, 113, 123, 124, 126, 141, 146, 156, 159, 180, 183, 191, 193, 198, 199, 208, 219, 221, 239, 256, 261, 270, 275], "highest_longitudinal_frequency_at_gamma_cm-1": 276, "frequencies_at_zone_boundary_cm-1": {"q = (1, 0, 0) ≡ (0, 1, 0)": [21, 32, 34, 49, 54, 57, 65, 66, 74, 86, 91, 92, 93, 101, 118, 122, 123, 126, 144, 145, 156, 157, 181, 183, 192, 193, 198, 200, 208, 221, 221, 235, 262, 263, 270, 273], "q = (0, 0, 1/2)": [29, 29, 32, 32, 55, 55, 71, 71, 74, 74, 92, 92, 102, 102, 118, 118, 125, 125, 144, 144, 158, 158, 181, 181, 192, 192, 198, 198, 220, 220, 233, 233, 258, 258, 274, 274], "q = (1, 0, 1/2) ≡ (0, 1, 1/2)": [29, 29, 36, 36, 64, 64, 71, 71, 71, 71, 92, 92, 97, 97, 120, 120, 124, 124, 144, 144, 156, 156, 182, 182, 193, 193, 199, 199, 218, 218, 230, 230, 262, 262, 272, 272], "q = (1/2, 1/2, 1/2)": [61, 61, 80, 80, 93, 93, 97, 97, 102, 102, 118, 118, 127, 127, 130, 130, 138, 138, 146, 146, 163, 163, 188, 188, 192, 192, 199, 199, 215, 215, 222, 222, 243, 243, 262, 262], "q = (1/2, 1/2, 0)": [62, 62, 78, 79, 91, 93, 97, 98, 103, 104, 121, 123, 124, 126, 129, 130, 134, 134, 149, 149, 162, 164, 188, 188, 193, 193, 196, 197, 216, 220, 220, 221, 243, 244, 260, 264]}, "dispersion_cm-1": {"(ζ, 0, 0)": {"ζ = 0": [0, 0, 0, 47, 48, 66, 68, 68, 76, 89, 92, 94, 99, 100, 113, 123, 124, 129, 141, 146, 155, 159, 181, 183, 191, 198, 199, 208, 219, 221, 229, 239, 256, 261, 270, 275], "ζ = 1/2*": [62, 63, 78, 78, 91, 93, 96, 98, 104, 104, 121, 121, 125, 125, 129, 130, 133, 135, 148, 149, 162, 164, 188, 188, 193, 193, 196, 197, 216, 219, 220, 221, 243, 243, 260, 264], "ζ = 1": [21, 32, 34, 49, 54, 57, 65, 66, 74, 86, 91, 92, 93, 101, 118, 122, 123, 126, 144, 145, 156, 157, 181, 183, 192, 193, 198, 200, 208, 221, 221, 235, 262, 263, 270, 273]}, "(0, ζ, 0)": {"ζ = 0": [0, 0, 0, 47, 48, 66, 68, 69, 75, 89, 92, 93, 99, 100, 113, 123, 124, 126, 141, 146, 156, 159, 180, 183, 191, 193, 198, 200, 208, 220, 221, 240, 256, 264, 270, 275], "ζ = 1/2*": [15, 19, 23, 49, 50, 64, 66, 68, 74, 86, 92, 92, 96, 102, 115, 123, 124, 126, 142, 146, 156, 158, 180, 183, 191, 193, 198, 200, 208, 220, 221, 237, 259, 264, 270, 274], "ζ = 1": [21, 32, 34, 49, 54, 57, 65, 66, 74, 86, 91, 92, 93, 101, 118, 122, 123, 126, 144, 145, 156, 157, 181, 183, 192, 193, 198, 200, 208, 221, 221, 235, 262, 263, 270, 273]}, "(0, 0, ζ)": {"ζ = 0": [0, 0, 0, 47, 48, 66, 68, 69, 75, 89, 92, 93, 99, 100, 114, 123, 124, 126, 141, 146, 155, 159, 180, 183, 191, 193, 199, 201, 217, 219, 228, 239, 256, 261, 270, 276], "ζ = 1/4*": [15, 17, 27, 43, 45, 65, 68, 70, 74, 84, 92, 93, 100, 101, 115, 122, 123, 126, 142, 146, 156, 159, 180, 182, 191, 193, 199, 200, 218, 219, 229, 237, 257, 260, 271, 276], "ζ = 1/2": [29, 29, 32, 32, 55, 55, 71, 71, 74, 74, 92, 92, 102, 102, 118, 118, 125, 125, 144, 144, 158, 158, 181, 181, 192, 192, 198, 198, 220, 220, 233, 233, 258, 258, 274, 274]}}, "density_of_states": {"bin_width_cm-1": 20, "percent_of_modes": [0, 2, 5, 9, 11, 9, 12, 10, 1, 15, 7, 6, 6, 5]}, "mean_frequency_cm-1": 149, "mean_frequency_by_element_cm-1": {"Zr": 180, "Ge": 168, "Te": 109, "Se": 146}, "debye_temperature_of_the_mean_frequency_K": 286, "widest_gap_cm-1": 16, "branch_groups": [{"branches": 22, "range_cm-1": [0, 164], "kinetic_energy_percent": {"Se": 57, "Te": 23, "Ge": 13}}, {"branches": 14, "range_cm-1": [180, 276], "kinetic_energy_percent": {"Se": 39, "Zr": 31, "Ge": 23}}], "zero_point_energy_meV_per_atom": 27.7, "vibrational_free_energy_meV_per_atom": {"50 K": 27, "100 K": 22, "200 K": 0, "298 K": -33, "600 K": -177, "1000 K": -428}, "vibrational_entropy_J_per_K_mol_atoms": {"50 K": 4.7, "100 K": 13.6, "200 K": 27.5, "298 K": 36.8, "600 K": 53.7, "1000 K": 66.4}, "isochoric_heat_capacity_J_per_K_mol_atoms": {"50 K": 8.6, "100 K": 17.1, "200 K": 22.4, "298 K": 23.7, "600 K": 24.6, "1000 K": 24.8}, "isochoric_specific_heat_at_298_K_J_per_g_K": 0.269, "mean_on_site_force_constant_N_per_m": {"Zr": 194, "Ge": 140, "Te": 116, "Se": 115}, "rms_displacement_along_one_axis_at_298_K_Å": {"Zr": 0.088, "Ge": 0.099, "Te": 0.107, "Se": 0.102}, "rms_displacement_along_one_axis_at_0_K_Å": {"Zr": 0.037, "Ge": 0.043, "Te": 0.04, "Se": 0.043}, "rms_displacement_by_axis_at_298_K_Å": {"Zr": {"a": 0.077, "b": 0.101, "c": 0.086}, "Ge": {"a": 0.093, "b": 0.111, "c": 0.093}, "Te": {"a": 0.104, "b": 0.121, "c": 0.095}, "Se": {"a": 0.096, "b": 0.106, "c": 0.103}}}, "structure": {"cell": {"a": 3.809, "b": 15.525, "c": 10.478}, "sites": [["Zr", "4a", 0, 0.1543, 0], ["Ge", "4a", 0, 0.2779, 0.2011], ["Te", "4a", 0, 0.4029, 0.6996], ["Se", "4a", 0, 0.1207, 0.7329], ["Se", "4a", 0, 0.2275, 0.4256], ["Se", "4a", 0, 0.4737, 0.4807]], "relaxed_in": "r²SCAN+rVV10", "starting_structure": "a calculated one from the Open Quantum Materials Database"}, "ground_state": {"method": "r²SCAN+rVV10", "program": "dft", "energy_above_hull_meV_per_atom": 15, "magnetic_order": "none"}, "notes_on_the_results": {"notes": ["The zone's boundary is listed only where a wave doubles the cell. The softest mode there has 43% of its kinetic energy on Se, 26% on Te, 17% on Zr and 14% on Ge, and moves the atoms mostly along a.", "The displacements are rough, since they rest on long waves that slide layers, chains or molecules past one another."]}, "run_times": {"this_property": ["r²SCAN+rVV10 single point, 97 runs: from 16 s (12 atoms, 192 k-points) to 1.9 min (24 atoms, 96 k-points) on 16 vCPUs, summing to 1.8 h.", "r²SCAN DFPT permittivity and Born charges with their ground state (12 atoms, 120 k-points, further k-points of its own for the field's response): 3.7 min on 16 vCPUs (Intel Xeon).", "phonopy, phonon spectrum and thermal properties from given force constants (12 atoms): 3 s on 4 vCPUs (AMD EPYC).", "phonopy, phonon density of states from given force constants (12 atoms): 2 s on 4 vCPUs (AMD EPYC).", "phonopy, phonon dispersion from given force constants (12 atoms): 2 s on 4 vCPUs (AMD EPYC).", "Together these used 29 vCPU-hours."]}}